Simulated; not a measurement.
{"fragment": "SiF2I2", "formula": "SiF2I2", "face": "IrSi(011)", "about": "Part of a network of reactions for the thermal atomic layer deposition of IrSi on itself. The slab was cut from the crystal at rev-vdW-DF2's lattice (a = 5.556, b = 3.295, c = 6.265 Å), and is 7.4 Å thick, with its lowest 50% of atoms held and Si outermost. In rev-vdW-DF2 it had the lowest surface energy, by only 1 to 3%, of 38 endings of 9 low-index faces that aren't polar, each in its smallest cell, at chemical potentials midway between those of the film's equilibria with its two neighbouring solids. In rev-vdW-DF2's tests of this slab with Cl, CO and an adatom, a finer k-mesh than the energies' moved an energy of adsorption by up to 0.03 eV (1.6%), and more held layers by 0.07 eV (4.1%), where the percentages are of those energies' mean size.", "method": "Plane-wave PAW DFT. rev-vdW-DF2 made the structures and vibrations, from starts that learned potentials proposed, and r²SCAN+rVV10, optB88-vdW and RPBE are single points on those structures. optB88-vdW is close kin to rev-vdW-DF2, so their agreement shows little, and RPBE has no dispersion, so it binds large fragments too weakly. A star marks what is adsorbed. Each fragment is alone in its cell on a clean face, where a film that grows is crowded and rough. Energies are electronic, with no zero-point energy unless they say so. The slab is Ir48Si48, with its lowest 48 atoms held, in a cell of 1.57 nm² by 25 Å, with a dipole correction. Its k-mesh is 2×2 shifted for structures and 2×2 shifted for energies, which are extrapolated from a Gaussian smearing of 0.2 eV. Each energy had a search for lower electronic states. rev-vdW-DF2's also tested for a magnet, and the other methods have spin only where it found one. Free molecules and solids were relaxed in rev-vdW-DF2 too, in cells and meshes of their own, and each method has one cutoff for them and the slab. Atoms count as bonded within 1.22 times the sum of their covalent radii plus 0.1 Å, and hollows of different stacking aren't told apart. Wavenumbers are with the slab held still, so by the reduced mass the stretch of a bond to one of its atoms is too low, by up to about half where that atom is much the lighter.", "search": "The learned potential PET-MAD relaxed 112 starts, which were made by bringing the free molecule down onto the face, so a form that lies behind a barrier isn't among them. It then tried 96 changes to the lowest. Another learned potential relaxed 144 more starts. DFT relaxed 5 of the proposed structures.", "known_errors": ["Against 9 binding energies of H, O and small molecules on Ru, Rh and Ir, derived from measurements, the mean absolute error was 0.33 eV (29% of the mean size) in rev-vdW-DF2, 0.49 (43%) in r²SCAN+rVV10, 0.33 (29%) in optB88-vdW and 0.29 (25%) in RPBE. In rev-vdW-DF2, all of them were too strong. RPBE's error is mostly that of NH₃ and two alkanes, which it binds too weakly or not at all. In rev-vdW-DF2, 7 differences between them of over 0.2 eV (0.61 on average) were 25% off, and 100% had the right sign. So rev-vdW-DF2 missed our pass mark (0.2 eV and 25%, with differences under 50% off and 85% right in sign). Trends between faces are barely tested. No measured case had a halogen, a precursor or a large ligand, or was on Mo or a compound.", "A random 75 early fragments were searched again, about three times as hard and from another seed. In rev-vdW-DF2 that found a state over 0.1 eV lower (3% of a mean formation energy) in 6 of them, by at most 0.8 eV. The larger ones among them had had about 50 to 65 starts on PET-MAD, where later ones have 112."], "adsorption_energy_eV": {"reaction": "SiF2I2(g) → SiF2I2*", "rev-vdW-DF2": -0.62, "r²SCAN+rVV10": -0.71, "optB88-vdW": -0.73, "RPBE": 0.39, "range": "1.12 eV, 183% of their mean size (0.11 eV without RPBE)", "signs": "differ, but only by RPBE's"}, "formation_energy_eV": {"reaction": "2 HF(g) + SiH4(g) + 2 HI(g) → SiF2I2* + 4 H2(g)", "rev-vdW-DF2": -4.38, "r²SCAN+rVV10": -4.7, "optB88-vdW": -4.62, "RPBE": -2.98, "range": "1.72 eV, 41% of their mean size (0.32 eV without RPBE)", "signs": "agree"}, "desorption": {"about": "Whole, by detailed balance with an ideal gas, assuming that every collision sticks with no barrier, on 15 sites a nm². It may react sooner. The adsorbate's atoms vibrate harmonically on a rigid slab, with imaginary modes and those under 50 cm⁻¹ raised to that, which understates the entropy of what is loosely bound.", "°C": [200, 300, 400], "rev-vdW-DF2_zero_point_change_on_adsorbing_eV": 0.01, "free_energy_of_adsorption_at_10_Pa_eV": {"rev-vdW-DF2": [0.68, 0.94, 1.2], "r²SCAN+rVV10": [0.6, 0.86, 1.11], "optB88-vdW": [0.58, 0.84, 1.09]}, "log10_rate_constant_per_s": {"rev-vdW-DF2": [10.9, 11.9, 12.5], "r²SCAN+rVV10": [10.0, 11.1, 11.9], "optB88-vdW": [9.8, 11.0, 11.8], "range": [1.1, 0.9, 0.7]}, "unbound_at_this_structure_or_too_weakly_bound_for_a_rate_in": ["RPBE"]}, "in_rev-vdW-DF2": {"bonded": "no bond to the slab", "bonds_to_the_slab_Å": "none, and the nearest contact is 3.37 Å", "own_bonds_Å": {"F1–Si2": 1.59, "Si2–F3": 1.59, "Si2–I4": 2.44, "Si2–I5": 2.44}, "bader_charge_e": 0.06, "bader_charges_e": {"F1": -0.84, "Si2": 2.57, "F3": -0.85, "I4": -0.41, "I5": -0.4}, "work_function_eV": {"clean": 4.95, "with_it": 4.87}, "largest_move_of_a_slab_atom_Å": 0.06, "wavenumbers_cm-1": "18 20 22 29 30 31 78 151 177 195 204 345 421 832 912", "poses_and_their_eV_above_it_on_the_structures_mesh": [["no bond to the slab", 0.0], ["I to 1 Ir", 0.04], ["no bond to the slab", 0.1]], "structure_Å": "F1 0.00 0.00 5.13; Si2 -0.15 0.09 3.55; F3 -1.58 0.72 3.25; I4 1.55 1.57 2.62; I5 -0.06 -2.16 2.59"}, "run_times": ["a search for a fragment's poses with the learned potential PET-MAD (101 atoms): 680 s on 16 vCPUs (Intel Xeon).", "relaxations with a learned potential, and not DFT (101 atoms): 15 s on one shared H100.", "rev-vdW-DF2 relaxation of a slab, 6 runs (96 to 101 atoms): 55 to 589 s each on 16 vCPUs (AMD EPYC, Intel Xeon).", "rev-vdW-DF2 single point on a slab, with a search for lower electronic states, 4 runs (96 to 101 atoms): 29 to 803 s each on 16 vCPUs (AMD EPYC, Intel Xeon).", "r²SCAN+rVV10 single point on a slab, with a search for lower electronic states, 2 runs (96 to 101 atoms): 116 to 222 s each on 16 vCPUs (AMD EPYC, Intel Xeon).", "optB88-vdW single point on a slab, with a search for lower electronic states, 2 runs (96 to 101 atoms): 31 to 104 s each on 16 vCPUs (AMD EPYC, Intel Xeon).", "RPBE single point on a slab, with a search for lower electronic states, 2 runs (96 to 101 atoms): 21 to 32 s each on 16 vCPUs (AMD EPYC).", "rev-vdW-DF2 force constants of an adsorbate by finite differences in the DFT code (101 atoms): 524 s on 16 vCPUs (AMD EPYC)."]}